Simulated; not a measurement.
{"formula": "Cd3O2Cl2", "space_group": "P2_1/c", "property": "Seebeck coefficient against doping and temperature", "of": {"carriers": "holes"}, "method": {"name": "Boltzmann equation at a constant relaxation time, on r²SCAN's bands with spin–orbit coupling", "program": "The DFT code and BoltzTraP2 26.3.1", "known_error": "In our only tests with gaps over 1 eV in r²SCAN, on three oxides and TiCoSb, whose gaps reach 2.2 eV, it fell short of all 14 measured coefficients, typically by a third."}, "notes": ["BoltzTraP2 interpolated the bands from 281 k-points that symmetry leaves distinct, and misses further points near the edges by about 3 meV.", "Each mass is that of one parabolic band with as many holes and the same conductivity or Seebeck coefficient.", "The values without an axis are for grains of all orientations side by side. In so low a symmetry the axes are the conductivity's principal ones, which are found anew at each doping and temperature.", "While one sign of carrier conducts, the coefficient depends on how the relaxation time changes with energy, and not on its length. The second set of values has scattering in proportion to the density of states, which in doped crystals missed measurements by more, nearly always falling short, and sometimes had the wrong sign.", "Doping only moves the Fermi level in the static crystal's bands, which is crude at 10²¹ per cm³. Phonon drag and polarons are left out, and whether the crystal can be so doped or so heated isn't calculated.", "The remaining notes are on the crystal's structure and ground state.", "The gap of an oxide of Zn, Cd, In or tetravalent Sn in r²SCAN is often half the real one."], "caution": "Some of these results are doubtful; see the notes after them.", "structure": {"cell": {"a": 6.403, "b": 6.725, "c": 6.69, "beta": 115.81}, "sites": [["Cd", "2a", 0, 0, 0], ["Cd", "4e", 0.4126, 0.1281, 0.7718], ["O", "4e", 0.3324, 0.1132, 0.0636], ["Cl", "4e", 0.1923, 0.6346, 0.9332]], "relaxed_in": "r²SCAN", "starting_structure": "a calculated one from the Materials Project"}, "values": {"net_doping_per_cm3": [1e+18, 1e+19, 1e+20, 1e+21], "seebeck_coefficient_microvolt_per_K": {"300 K": [628, 430, 239, 91], "600 K": [731, 533, 337, 159], "900 K": [787, 588, 391, 202]}, "seebeck_coefficient_with_scattering_by_density_of_states_microvolt_per_K": {"300 K": [563, 365, 176, 33], "600 K": [657, 459, 264, 90], "900 K": [717, 520, 323, 139]}, "seebeck_coefficient_by_axis_microvolt_per_K": {"best conducting": {"300 K": [634, 436, 247, 101], "600 K": [740, 542, 346, 165], "900 K": [789, 591, 393, 201]}, "second": {"300 K": [623, 425, 232, 76], "600 K": [713, 515, 318, 138], "900 K": [767, 569, 371, 182]}, "third": {"300 K": [622, 424, 232, 89], "600 K": [740, 542, 347, 180], "900 K": [817, 618, 422, 238]}}, "conductivity_over_relaxation_time_1e18_per_ohm_m_s": {"300 K": [0.017, 0.17, 1.6, 13], "600 K": [0.013, 0.13, 1.3, 11], "900 K": [0.01, 0.1, 1.0, 9.1]}, "conductivity_over_relaxation_time_by_axis_1e18_per_ohm_m_s": {"best conducting": {"300 K": [0.025, 0.25, 2.5, 22], "600 K": [0.021, 0.21, 2.0, 18], "900 K": [0.017, 0.17, 1.7, 15]}, "second": {"300 K": [0.018, 0.18, 1.8, 13], "600 K": [0.013, 0.13, 1.2, 9.9], "900 K": [0.0092, 0.091, 0.9, 7.7]}, "third": {"300 K": [0.0073, 0.072, 0.7, 5.2], "600 K": [0.0055, 0.055, 0.54, 4.7], "900 K": [0.0047, 0.047, 0.47, 4.4]}}, "fermi_level_below_the_valence_band_top_eV": {"300 K": [-0.12, -0.06, 0.0, 0.1], "600 K": [-0.31, -0.2, -0.07, 0.07], "900 K": [-0.53, -0.35, -0.17, 0.02]}, "conductivity_mass_in_electron_masses": {"300 K": [1.7, 1.7, 1.7, 2.1], "600 K": [2.2, 2.2, 2.2, 2.6], "900 K": [2.8, 2.8, 2.8, 3.1]}, "seebeck_mass_in_electron_masses": {"300 K": [2.8, 2.8, 2.9, 3.2], "600 K": [3.2, 3.2, 3.2, 3.3], "900 K": [3.2, 3.2, 3.2, 3.2]}, "highest_power_factor_over_relaxation_time_1e10_W_per_m_K2_s": {"300 K": 12, "600 K": 28, "900 K": 37}, "doping_at_that_power_factor_per_cm3": {"300 K": 5e+20, "600 K": 1e+21, "900 K": 1e+21}, "seebeck_coefficient_at_that_power_factor_microvolt_per_K": {"300 K": 130, "600 K": 159, "900 K": 202}, "gap_of_these_bands_eV": 1.78}, "ground_state": {"method": "r²SCAN", "program": "dft", "energy_above_hull_meV_per_atom": 0, "magnetic_order": "none"}, "notes_on_the_results": {"notes": ["The bands have a gap of 1.78 eV, against a gap of 1.78 eV without spin–orbit coupling.", "Within 0.3 eV of their top, the valence bands have maxima at a point near k = (0.5, 0.37, 0) (2 valleys), at Γ (one valley, 0.18 eV lower) and at Γ (one valley, 0.21 eV lower). Here k is in the reciprocal axes of the conventional cell. Valleys with a barrier of under 15 meV between them count as one.", "The highest power factor is sought among the dopings of 10¹⁷ to 10²¹ per cm³ that give the coefficient the carriers' own sign, and leave the Fermi level within 0.5 eV of the gap. At 600 and 900 K it is still rising at one of those limits."]}, "run_times": {"this_property": ["r²SCAN+SOC single point with band energies, 3 runs (14 atoms, 36 k-points): from 21 s (bands at 52 k-points) to 69 s (bands at 199 k-points) on 16 vCPUs (Intel Xeon), summing to 2.0 min.", "BoltzTraP2, band interpolation and Boltzmann transport (14 atoms, 11 bands, 281 irreducible k-points): 5 s on 4 vCPUs (Intel Xeon).", "BoltzTraP2, band interpolation and search for valleys (14 atoms, 11 bands, 281 irreducible k-points): 3 s on 4 vCPUs (Intel Xeon).", "Together these used 33 vCPU-minutes."]}}